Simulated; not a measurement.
{"property": "adsorption energy", "adsorbate": "W(CO)6", "adsorbate_name": "hexacarbonyltungsten", "adsorbate_formula": "C6O6W", "surface": "a free monolayer of h-BN", "series": ["Adsorption of compounds of W on a free monolayer of h-BN, changing the ligands", "Adsorption of W(CO)6 on layered materials, changing the material"], "definition": "The energy of the slab with one adsorbate, less those of the relaxed clean slab and the free adsorbate, so that a negative one means binding. It has no zero-point, thermal or spin–orbit term.", "method": "Plane-wave PAW DFT, with a dipole correction and Gaussian smearing of 0.01 eV, extrapolated to none. r²SCAN+rVV10 relaxed the slabs at a cutoff of 570 eV with the Γ point. rev-vdW-DF2, RPBE-D3, HSE06-D3 and ωB97M-V are self-consistent single points on those structures, at 510 eV (570 for ωB97M-V). D3 is the dftd3 library's, with zero damping for RPBE and Becke–Johnson damping for HSE06. The free adsorbate is in a box, at Γ, relaxed from a conformer that the learned potential OrbMol chose. The DFT code's cutoffs are the middle of a smooth edge, and its single points have its search for lower electronic states. The slab's runs have no spin, and that with the adsorbate was tested for a magnetic state.", "slab": "The sheet has the bulk crystal's lattice, and one atom is held so that it can't drift. Its cell has 25 B and 25 N, and one adsorbate on one side, which is 0.74 per nm².", "search": "The learned potential PET-MAD with D3 and another learned potential proposed poses from 240 starts and 54 further moves. DFT took a few steps in 10 trials, and went on to relax 4. The search was for the whole molecule, and didn't look for its reactions, whose products may lie much lower. Starts were put in contact, so a barrier may lie between the gas and a structure here.", "known_errors": "Against 9 measured energies of hydrocarbons, N₂ and CO on graphite or graphene, r²SCAN+rVV10 passed our check. It missed them by 0.01 eV on average (3% of their mean), and changes between like cases by 0.02 eV (7%). The other methods' errors in the energies were 6% in rev-vdW-DF2 and 6% in RPBE-D3. None of those adsorbates had W, so this case counts as unchecked. In 76 adsorptions of molecules on silicon and, less often, its oxide and nitride, mostly weak ones, the mean differences from our values corrected to CCSD(T) were 8% (0.05 eV) for r²SCAN+rVV10, 10% for rev-vdW-DF2, 12% for ωB97M-V, 15% for RPBE-D3 and 17% for HSE06-D3. In 70 random cases, two searches that were at least as thorough as this one differed by over 0.05 eV in five (by up to 1.2 eV, or about 50%), and in a sixth only one of them found a minimum with the molecule whole. So a lower structure is missed in a few per cent or more. In 25 cases, 1.3 to 2 times the area moved the energy by 0.02 eV on average (1%), and 0.19 at most. In 27 cases on nine crystalline faces, a slab half as thick again moved it by 0.01 eV on average (1%) and 0.08 at most, but on rutile TiO₂(110) the thickness moved it by up to 0.3 eV (12%).", "adsorption_energy_eV": {"r²SCAN+rVV10": -0.39, "rev-vdW-DF2": -0.33, "RPBE-D3": -0.36, "HSE06-D3": -0.44, "ωB97M-V": -0.44}, "agreement": "The 5 functionals agree on the sign. They span 0.11 eV, or 28% of r²SCAN+rVV10's value.", "in_r²SCAN+rVV10": {"geometry": {"about": "A bond here is a distance within 0.4 Å of the sum of two covalent radii, or 0.3 Å with H.", "binding": "No atom of it is within bonding distance of the surface, and it has no ordinary hydrogen bond.", "pair_that_comes_nearest_to_a_bond_ang": {"adsorbate O to surface B": 3.21}, "height_of_its_lowest_O_over_the_outermost_B_and_N_ang": 2.96, "largest_move_in_the_slab_but_for_H_ang": {"N": 0.02}, "shortest_distance_to_its_periodic_images_ang": 8.06}, "parts_of_the_energy_eV": {"straining_the_slab": 0.0, "straining_the_adsorbate": 0.01, "joining_the_two_in_those_shapes": -0.4}, "rVV10's_term_within_the_whole_eV": -0.29, "bader_charges_e": {"net_on_the_adsorbate's_atoms": -0.02}, "dipole_of_the_free_adsorbate_debye": 0.0, "shift_of_the_vacuum_level_on_adsorption_eV": 0.0, "structure": {"about": "In Å, from the slab's nearest atom, with z along the outward normal.", "cell_ang": [[12.503, 0.0, 0.0], [-6.251, 10.828, 0.0], [0.0, 0.0, 21.0]], "adsorbate": ["W -2.48 2.87 4.71", "C -0.81 2.95 5.89", "O 0.12 2.99 6.56", "C -3.38 4.27 5.90", "O -3.87 5.05 6.57", "C -3.24 1.38 5.90", "O -3.67 0.56 6.56", "C -1.70 4.38 3.57", "O -1.25 5.25 2.98", "C -1.56 1.43 3.57", "O -1.03 0.61 2.98", "C -4.18 2.79 3.57", "O -5.16 2.74 2.98"], "nearest_atoms_of_the_slab": ["B 0.00 0.00 0.00", "B -6.25 2.17 0.01", "B -1.25 6.50 0.01", "N -5.00 1.44 0.01", "N 0.00 1.44 0.00", "N -2.50 5.78 0.01", "N 0.00 5.78 0.00", "N -1.25 -0.72 -0.01", "N -6.25 3.61 0.01", "B -3.75 2.17 0.01", "B 0.00 4.33 0.01", "B -2.50 4.33 0.01", "B -1.25 2.17 0.01", "B -2.50 0.00 0.01", "B -5.00 4.33 0.02", "N -1.25 3.61 0.02", "N -3.75 3.61 0.02", "N -2.50 1.44 0.02"]}}, "orbital_levels_from_the_vacuum_eV": {"about": "A thin slab's edges differ from a thick crystal's, and may be those of either face. An empty level within 1.2 eV of the vacuum is left out.", "r²SCAN+rVV10": {"clean_slab_over_the_whole_zone": {"highest_filled": -6.03}, "free_adsorbate": {"highest_filled": -6.6, "lowest_empty": -2.74}, "clean_slab_on_the_mesh": {"highest_filled": -6.44}, "with_the_adsorbate_on_the_mesh": {"highest_filled": -6.43, "lowest_empty": -2.79, "shares_of_those_on_the_adsorbate": [0.03, 1.0]}}, "HSE06": {"clean_slab_over_the_whole_zone": {"highest_filled": -6.57}, "free_adsorbate": {"highest_filled": -6.92, "lowest_empty": -2.38}, "clean_slab_on_the_mesh": {"highest_filled": -7.0}, "with_the_adsorbate_on_the_mesh": {"highest_filled": -6.89, "lowest_empty": -2.42, "shares_of_those_on_the_adsorbate": [0.94, 1.0]}}}, "runs_below": "They are those on the slab with its adsorbate, and any that ran out of memory. The references' had like inputs, and are left out with their warnings. The first steps were stopped after six on purpose, which the DFT code can call a failure.", "run_times": ["relaxations with a learned potential, and not DFT (63 atoms): 47 s on one shared H100.", "search for poses with the learned potential PET-MAD-S 1.6.0 and D3 (63 atoms): 675 s on 16 vCPUs (Intel Xeon).", "r²SCAN+rVV10 first steps from several poses in the DFT code, 3 runs (63 atoms): 174 to 586 s each on 8 vCPUs (Intel Xeon).", "r²SCAN+rVV10 relaxation, 3 runs (63 atoms): 29 to 64 s each on 8 vCPUs (AMD EPYC, Intel Xeon).", "r²SCAN+rVV10 single point, 2 runs (63 atoms): 66 to 80 s each on 8 vCPUs (AMD EPYC).", "rev-vdW-DF2 and RPBE single points (63 atoms): 58 s on 8 vCPUs (Intel Xeon).", "HSE06 single point (63 atoms): 306 s on 8 vCPUs (Intel Xeon).", "ωB97M-V single point (63 atoms): 664 s on 8 vCPUs (Intel Xeon)."]}